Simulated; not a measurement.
{"formula": "SrPdAl11", "space_group": "C2/m", "property": "electric field gradients and quadrupole couplings", "method": {"name": "r²SCAN", "program": "dft", "known_error": "In our tests on 74 crystals, 83 quadrupole couplings of various elements lay typically 10% from the measured ones, and within 25% four times in five, though small ones can be far off."}, "notes": ["The gradients are for atoms at rest. Vzz is the tensor's principal value of largest size. A coupling is the size of eQVzz/h, for the isotope's tabulated quadrupole moment Q (Stone, IAEA, INDC(NDS)-0833, 2021). A site's number counts its element's sites in the structure's order."], "caution": "Some of these results are doubtful; see the notes after them.", "structure": {"cell": {"a": 5.21, "b": 12.895, "c": 7.245, "beta": 109.6}, "sites": [["Sr", "2a", 0, 0, 0], ["Pd", "2d", 0, 0.5, 0.5], ["Al", "2c", 0, 0, 0.5], ["Al", "4e", 0.25, 0.25, 0], ["Al", "8j", 0.1114, 0.3881, 0.2325], ["Al", "8j", 0.1725, 0.178, 0.3566]], "relaxed_in": "r²SCAN", "starting_structure": "a calculated one from the Alexandria database"}, "values": {"sites": {"Sr": {"Vzz_1e21_V_per_m2": -1.11, "asymmetry": 0.76, "isotope": "87Sr", "quadrupole_coupling_size_MHz": 8.21, "highest_NQR_line_MHz": 1.3}, "Pd": {"Vzz_1e21_V_per_m2": null}, "Al1": {"Vzz_1e21_V_per_m2": -1.14, "asymmetry": 0.71, "Vzz_axis": "towards a neighbouring Pd", "isotope": "27Al", "quadrupole_coupling_size_MHz": 4.06, "highest_NQR_line_MHz": 1.13}, "Al2": {"Vzz_1e21_V_per_m2": 0.94, "asymmetry": 0.98, "isotope": "27Al", "quadrupole_coupling_size_MHz": 3.35, "highest_NQR_line_MHz": 0.889}, "Al3": {"Vzz_1e21_V_per_m2": 1.57, "asymmetry": 0.27, "Vzz_axis": "at 81° to its shortest bond (to Pd)", "isotope": "27Al", "quadrupole_coupling_size_MHz": 5.55, "highest_NQR_line_MHz": 1.64}, "Al4": {"Vzz_1e21_V_per_m2": 1.02, "asymmetry": 0.91, "Vzz_axis": "at 84° to its shortest bond (to Al)", "isotope": "27Al", "quadrupole_coupling_size_MHz": 3.61, "highest_NQR_line_MHz": 0.969}}}, "ground_state": {"method": "r²SCAN", "program": "dft", "energy_above_hull_meV_per_atom": 53, "magnetic_order": "none"}, "notes_on_the_results": {"notes": ["In 10²¹ V/m², Vzz comes out as +0.43 (asymmetry 0.13) at Pd. That isn't given as a value, since it changes much with the k-points.", "At Al2, a coarser mesh of k-points changes the gradient by 6%.", "By Löwdin's projections, Al1's p orbital along the axis of Vzz holds 0.79 electrons, and the two across it 0.72 each on average; Al3's p orbital along the axis of Vzz holds 0.67 electrons, and the two across it 0.73 each on average; Al4's p orbital along the axis of Vzz holds 0.64 electrons, and the two across it 0.69 each on average. These counts move charge from anions to cations, so they compare only between sites with like neighbours, and to about 0.03 electron. In our tests an imbalance of under 0.2 electron followed the gradient poorly.", "At Sr, a coarser mesh of k-points may change the gradient by up to a quarter, or by 0.04 × 10²¹ V/m² where it is small.", "Where the asymmetry is near 1, Vzz's sign and axis say little."]}, "run_times": {"this_property": ["r²SCAN single point with electric field gradients, 2 runs (13 atoms): 8 s (384 k-points) and 17 s (900 k-points) on 16 vCPUs (AMD EPYC).", "r²SCAN single point (13 atoms, 384 k-points): 8 s on 16 vCPUs (AMD EPYC).", "Together these used 8.8 vCPU-minutes."]}}